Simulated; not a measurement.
{"material": "amorphous Ca₀.₇Al₀.₃O₁.₁₅ on 4H-SiC", "family": "amorphous insulators on GaN and silicon carbide", "design": {"channel": "4H-SiC", "host": "Ca", "guest": "Al", "share": 0.3, "nitrogen": 0}, "what": "one periodic stack of amorphous Ca₀.₇Al₀.₃O₁.₁₅ and 4H-SiC(0001), with two interfaces", "formula": "Al16Ca37C120H24O73Si120", "method": "Quenched from the melt with the learned potential PET-MAD, and partly relaxed in r²SCAN with the channel's inner planes held. The barriers use this stack's line-up, HSE06 edges for the channel, and dielectric-dependent PBE0 edges for the vibrating glass. The channel is two mirrored halves, whose backs are capped with hydrogen and face each other across a gap.", "check_against_measurements": {"summary": "Barriers for holes were compared with 18 photoemission values from three groups, mostly of simple oxides on GaN. A change of insulator within one group's values was 0.63 eV off, against 1.03 eV for predicting no change, but among the metal oxides alone it was hardly better than predicting no change. Barriers for electrons failed the same check (1.6 eV off, no better than no change), and oxynitrides, the interface's own dipole and the other properties are unchecked.", "properties": {"barrier for holes": {"bar": "missed, with an error in a change of 0.63 eV, where 0.5 was allowed and predicting no change gives 1.03", "least_change_taken_as_resolved": "0.65 eV"}}, "failed": {"barrier for electrons": "an error in a change of 1.63 eV, against a bar of 0.50 and 1.60 for predicting no change"}}, "known_limit": "Against 12 measured cases on GaN and SiC, ten of this method's conduction edges were within about 0.8 eV, as often high as low. MgO's was about 3 eV too low, and that of an oxide of Al and Ti 1.5 eV too high. So a change in the barrier for electrons between insulators was no better than predicting none.", "caveats": ["By our own rule, a cell is partly crystallised if its cations' strongest Bragg peak is over half a perfect crystal's. Glassy ones have 0.15 to 0.4 of it, and some lie between.", "The hybrid's gaps of these glasses can miss those of real films by about 2 eV either way. Silica's is 9.9 eV against a measured 8.9 (Afanas'ev and Stesmans, 2000), and MgO's barriers on GaN are 2.3 eV for holes and 0.1 for electrons, against a measured 1.2 and 2.8 (Supardan and colleagues, 2019)."], "quench_ps": 13.8, "partly_crystallised": false, "strongest_bragg_peak_of_the_cations": 0.22, "barriers_ev": {"electrons": 0.871, "holes": 1.687}, "r2scan_gap_at_one_k_point_ev": 1.089, "largest_force_left_ev_angstrom": 0.072, "structure_from_learned_potential": {"lattice_angstrom": [[9.228, 5.328, 0.0], [-9.228, 5.328, 0.0], [0.0, 0.0, 49.978]], "sites_fractional": [["Si", 0.0007, 0.4977, 0.5496], ["Si", 0.1668, 0.8351, 0.5502], ["Si", 0.0006, 0.0037, 0.5495], ["Si", 0.1714, 0.3371, 0.5491], ["Si", 0.3308, 0.6669, 0.549], ["Si", 0.3372, 0.1686, 0.5502], ["Si", 0.5054, 0.5115, 0.5492], ["Si", 0.6681, 0.838, 0.5473], ["Si", 0.5032, 0.9979, 0.5499], ["Si", 0.6676, 0.334, 0.5455], ["Si", 0.8348, 0.6666, 0.5488], ["Si", 0.8361, 0.1663, 0.548], ["C", 0.1645, 0.6673, 0.5363], ["C", 0.337, 0.0015, 0.5373], ["C", 0.1701, 0.1681, 0.5366], ["C", 0.3353, 0.5029, 0.5356], ["C", 0.4989, 0.8332, 0.5355], ["C", 0.5007, 0.3377, 0.5366], ["C", 0.6713, 0.6718, 0.5354], ["C", 0.8358, 0.0021, 0.5349], ["C", 0.6673, 0.1655, 0.5359], ["C", 0.8356, 0.5004, 0.5356], ["C", 0.0012, 0.8359, 0.5365], ["C", 0.002, 0.3333, 0.536], ["Si", 0.1661, 0.6668, 0.4986], ["Si", 0.3337, 0.9998, 0.4989], ["Si", 0.1672, 0.1667, 0.4986], ["Si", 0.3336, 0.5006, 0.4983], ["Si", 0.4992, 0.8331, 0.4981], ["Si", 0.4996, 0.334, 0.4983], ["Si", 0.6674, 0.6677, 0.498], ["Si", 0.8342, 0.0003, 0.4978], ["Si", 0.6665, 0.1662, 0.4979], ["Si", 0.834, 0.5002, 0.4979], ["Si", 0.0003, 0.834, 0.4986], ["Si", 0.0007, 0.3335, 0.4983], ["C", 0.1667, 0.5, 0.4855], ["C", 0.3333, 0.8333, 0.4855], ["C", 0.1667, 1.0, 0.4855], ["C", 0.3333, 0.3333, 0.4855], ["C", 0.5, 0.6667, 0.4855], ["C", 0.5, 0.1667, 0.4855], ["C", 0.6667, 0.5, 0.4855], ["C", 0.8333, 0.8333, 0.4855], ["C", 0.6667, 1.0, 0.4855], ["C", 0.8333, 0.3333, 0.4855], ["C", 0.0, 0.6667, 0.4855], ["C", 0.0, 0.1667, 0.4855], ["Si", 0.1667, 0.5, 0.4476], ["Si", 0.3333, 0.8333, 0.4476], ["Si", 0.1667, 1.0, 0.4476], ["Si", 0.3333, 0.3333, 0.4476], ["Si", 0.5, 0.6667, 0.4476], ["Si", 0.5, 0.1667, 0.4476], ["Si", 0.6667, 0.5, 0.4476], ["Si", 0.8333, 0.8333, 0.4476], ["Si", 0.6667, 1.0, 0.4476], ["Si", 0.8333, 0.3333, 0.4476], ["Si", 0.0, 0.6667, 0.4476], ["Si", 0.0, 0.1667, 0.4476], ["C", 0.1667, 0.6667, 0.4349], ["C", 0.3333, 0.0, 0.4349], ["C", 0.1667, 0.1667, 0.4349], ["C", 0.3333, 0.5, 0.4349], ["C", 0.5, 0.8333, 0.4349], ["C", 0.5, 0.3333, 0.4349], ["C", 0.6667, 0.6667, 0.4349], ["C", 0.8333, 0.0, 0.4349], ["C", 0.6667, 0.1667, 0.4349], ["C", 0.8333, 0.5, 0.4349], ["C", 0.0, 0.8333, 0.4349], ["C", 0.0, 0.3333, 0.4349], ["Si", 0.1667, 0.6667, 0.3972], ["Si", 0.3333, 0.0, 0.3972], ["Si", 0.1667, 0.1667, 0.3972], ["Si", 0.3333, 0.5, 0.3972], ["Si", 0.5, 0.8333, 0.3972], ["Si", 0.5, 0.3333, 0.3972], ["Si", 0.6667, 0.6667, 0.3972], ["Si", 0.8333, 0.0, 0.3972], ["Si", 0.6667, 0.1667, 0.3972], ["Si", 0.8333, 0.5, 0.3972], ["Si", 0.0, 0.8333, 0.3972], ["Si", 0.0, 0.3333, 0.3972], ["C", 1.0, 0.5, 0.3847], ["C", 0.1667, 0.8333, 0.3847], ["C", 0.0, 0.0, 0.3847], ["C", 0.1667, 0.3333, 0.3847], ["C", 0.3333, 0.6667, 0.3847], ["C", 0.3333, 0.1667, 0.3847], ["C", 0.5, 0.5, 0.3847], ["C", 0.6667, 0.8333, 0.3847], ["C", 0.5, 1.0, 0.3847], ["C", 0.6667, 0.3333, 0.3847], ["C", 0.8333, 0.6667, 0.3847], ["C", 0.8333, 0.1667, 0.3847], ["Si", 1.0, 0.5, 0.3468], ["Si", 0.1667, 0.8333, 0.3468], ["Si", 0.0, 0.0, 0.3468], ["Si", 0.1667, 0.3333, 0.3468], ["Si", 0.3333, 0.6667, 0.3468], ["Si", 0.3333, 0.1667, 0.3468], ["Si", 0.5, 0.5, 0.3468], ["Si", 0.6667, 0.8333, 0.3468], ["Si", 0.5, 1.0, 0.3468], ["Si", 0.6667, 0.3333, 0.3468], ["Si", 0.8333, 0.6667, 0.3468], ["Si", 0.8333, 0.1667, 0.3468], ["C", 0.1667, 0.6667, 0.3342], ["C", 0.3333, 0.0, 0.3342], ["C", 0.1667, 0.1667, 0.3342], ["C", 0.3333, 0.5, 0.3342], ["C", 0.5, 0.8333, 0.3342], ["C", 0.5, 0.3333, 0.3342], ["C", 0.6667, 0.6667, 0.3342], ["C", 0.8333, 0.0, 0.3342], ["C", 0.6667, 0.1667, 0.3342], ["C", 0.8333, 0.5, 0.3342], ["C", 0.0, 0.8333, 0.3342], ["C", 0.0, 0.3333, 0.3342], ["H", 0.1667, 0.6667, 0.3128], ["H", 0.3333, 0.0, 0.3128], ["H", 0.1667, 0.1667, 0.3128], ["H", 0.3333, 0.5, 0.3128], ["H", 0.5, 0.8333, 0.3128], ["H", 0.5, 0.3333, 0.3128], ["H", 0.6667, 0.6667, 0.3128], ["H", 0.8333, 0.0, 0.3128], ["H", 0.6667, 0.1667, 0.3128], ["H", 0.8333, 0.5, 0.3128], ["H", 0.0, 0.8333, 0.3128], ["H", 0.0, 0.3333, 0.3128], ["Si", 0.0025, 0.5041, 0.0017], ["Si", 0.1663, 0.8378, 0.9974], ["Si", 0.9993, 0.0022, 0.9999], ["Si", 0.1717, 0.3398, 0.0013], ["Si", 0.3327, 0.6708, 0.9996], ["Si", 0.3346, 0.1699, 0.0073], ["Si", 0.4972, 0.5089, 0.999], ["Si", 0.6701, 0.8395, 0.999], ["Si", 0.5045, 0.0039, 0.9973], ["Si", 0.6686, 0.3365, 0.9992], ["Si", 0.8319, 0.666, 0.9988], ["Si", 0.8361, 0.1728, 0.0003], ["C", 0.169, 0.6738, 0.0124], ["C", 0.3356, 0.0024, 0.0116], ["C", 0.1665, 0.1683, 0.0129], ["C", 0.3345, 0.5064, 0.0136], ["C", 0.5016, 0.8368, 0.0114], ["C", 0.5012, 0.3399, 0.0113], ["C", 0.6673, 0.6704, 0.0114], ["C", 0.8347, 0.0037, 0.013], ["C", 0.6666, 0.17, 0.0119], ["C", 0.8326, 0.5015, 0.0133], ["C", 0.9995, 0.8351, 0.0113], ["C", 0.0034, 0.3369, 0.0131], ["Si", 0.1671, 0.6682, 0.0502], ["Si", 0.3337, 0.9993, 0.0505], ["Si", 0.1657, 0.1665, 0.0513], ["Si", 0.3338, 0.5021, 0.0507], ["Si", 0.5007, 0.8341, 0.0497], ["Si", 0.5012, 0.3354, 0.0507], ["Si", 0.6669, 0.6678, 0.0498], ["Si", 0.8329, 0.9999, 0.0504], ["Si", 0.6668, 0.167, 0.0499], ["Si", 0.8332, 0.5002, 0.0505], ["Si", 0.9994, 0.8328, 0.0497], ["Si", 0.0004, 0.334, 0.0506], ["C", 0.1667, 0.5, 0.0629], ["C", 0.3333, 0.8333, 0.0629], ["C", 0.1667, 1.0, 0.0629], ["C", 0.3333, 0.3333, 0.0629], ["C", 0.5, 0.6667, 0.0629], ["C", 0.5, 0.1667, 0.0629], ["C", 0.6667, 0.5, 0.0629], ["C", 0.8333, 0.8333, 0.0629], ["C", 0.6667, 1.0, 0.0629], ["C", 0.8333, 0.3333, 0.0629], ["C", 0.0, 0.6667, 0.0629], ["C", 0.0, 0.1667, 0.0629], ["Si", 0.1667, 0.5, 0.1008], ["Si", 0.3333, 0.8333, 0.1008], ["Si", 0.1667, 1.0, 0.1008], ["Si", 0.3333, 0.3333, 0.1008], ["Si", 0.5, 0.6667, 0.1008], ["Si", 0.5, 0.1667, 0.1008], ["Si", 0.6667, 0.5, 0.1008], ["Si", 0.8333, 0.8333, 0.1008], ["Si", 0.6667, 1.0, 0.1008], ["Si", 0.8333, 0.3333, 0.1008], ["Si", 0.0, 0.6667, 0.1008], ["Si", 0.0, 0.1667, 0.1008], ["C", 0.1667, 0.6667, 0.1134], ["C", 0.3333, 0.0, 0.1134], ["C", 0.1667, 0.1667, 0.1134], ["C", 0.3333, 0.5, 0.1134], ["C", 0.5, 0.8333, 0.1134], ["C", 0.5, 0.3333, 0.1134], ["C", 0.6667, 0.6667, 0.1134], ["C", 0.8333, 0.0, 0.1134], ["C", 0.6667, 0.1667, 0.1134], ["C", 0.8333, 0.5, 0.1134], ["C", 0.0, 0.8333, 0.1134], ["C", 0.0, 0.3333, 0.1134], ["Si", 0.1667, 0.6667, 0.1511], ["Si", 0.3333, 0.0, 0.1511], ["Si", 0.1667, 0.1667, 0.1511], ["Si", 0.3333, 0.5, 0.1511], ["Si", 0.5, 0.8333, 0.1511], ["Si", 0.5, 0.3333, 0.1511], ["Si", 0.6667, 0.6667, 0.1511], ["Si", 0.8333, 0.0, 0.1511], ["Si", 0.6667, 0.1667, 0.1511], ["Si", 0.8333, 0.5, 0.1511], ["Si", 0.0, 0.8333, 0.1511], ["Si", 0.0, 0.3333, 0.1511], ["C", 1.0, 0.5, 0.1636], ["C", 0.1667, 0.8333, 0.1636], ["C", 0.0, 0.0, 0.1636], ["C", 0.1667, 0.3333, 0.1636], ["C", 0.3333, 0.6667, 0.1636], ["C", 0.3333, 0.1667, 0.1636], ["C", 0.5, 0.5, 0.1636], ["C", 0.6667, 0.8333, 0.1636], ["C", 0.5, 1.0, 0.1636], ["C", 0.6667, 0.3333, 0.1636], ["C", 0.8333, 0.6667, 0.1636], ["C", 0.8333, 0.1667, 0.1636], ["Si", 1.0, 0.5, 0.2015], ["Si", 0.1667, 0.8333, 0.2015], ["Si", 0.0, 0.0, 0.2015], ["Si", 0.1667, 0.3333, 0.2015], ["Si", 0.3333, 0.6667, 0.2015], ["Si", 0.3333, 0.1667, 0.2015], ["Si", 0.5, 0.5, 0.2015], ["Si", 0.6667, 0.8333, 0.2015], ["Si", 0.5, 1.0, 0.2015], ["Si", 0.6667, 0.3333, 0.2015], ["Si", 0.8333, 0.6667, 0.2015], ["Si", 0.8333, 0.1667, 0.2015], ["C", 0.1667, 0.6667, 0.2141], ["C", 0.3333, 0.0, 0.2141], ["C", 0.1667, 0.1667, 0.2141], ["C", 0.3333, 0.5, 0.2141], ["C", 0.5, 0.8333, 0.2141], ["C", 0.5, 0.3333, 0.2141], ["C", 0.6667, 0.6667, 0.2141], ["C", 0.8333, 0.0, 0.2141], ["C", 0.6667, 0.1667, 0.2141], ["C", 0.8333, 0.5, 0.2141], ["C", 0.0, 0.8333, 0.2141], ["C", 0.0, 0.3333, 0.2141], ["H", 0.1667, 0.6667, 0.2355], ["H", 0.3333, 0.0, 0.2355], ["H", 0.1667, 0.1667, 0.2355], ["H", 0.3333, 0.5, 0.2355], ["H", 0.5, 0.8333, 0.2355], ["H", 0.5, 0.3333, 0.2355], ["H", 0.6667, 0.6667, 0.2355], ["H", 0.8333, 0.0, 0.2355], ["H", 0.6667, 0.1667, 0.2355], ["H", 0.8333, 0.5, 0.2355], ["H", 0.0, 0.8333, 0.2355], ["H", 0.0, 0.3333, 0.2355], ["Ca", 0.4052, 0.2952, 0.6592], ["O", 0.3158, 0.0367, 0.6445], ["Ca", 0.6842, 0.3634, 0.7573], ["O", 0.8947, 0.0721, 0.9209], ["O", 0.4434, 0.5344, 0.6421], ["O", 0.7075, 0.1469, 0.6271], ["Ca", 0.3896, 0.9239, 0.7628], ["Ca", 0.4243, 0.9348, 0.8716], ["O", 0.2884, 0.2374, 0.7003], ["O", 0.501, 0.0001, 0.9653], ["O", 0.8414, 0.1694, 0.968], ["O", 0.7315, 0.1852, 0.6961], ["O", 0.6482, 0.142, 0.7874], ["O", 0.3917, 0.5262, 0.7853], ["O", 0.4301, 0.7515, 0.8461], ["Al", 0.182, 0.941, 0.8188], ["O", 0.878, 0.5049, 0.9208], ["O", 0.5224, 0.3288, 0.7951], ["Ca", 0.1595, 0.008, 0.6104], ["O", 0.1549, 0.4405, 0.9268], ["O", 0.3349, 0.0869, 0.8894], ["Ca", 0.9809, 0.7454, 0.7182], ["O", 0.1334, 0.8008, 0.6784], ["O", 0.8757, 0.1733, 0.8705], ["O", 0.0267, 0.2977, 0.8126], ["Ca", 0.8611, 0.8421, 0.8289], ["O", 0.9633, 0.5579, 0.6389], ["Al", 0.9752, 0.702, 0.6583], ["Ca", 0.8511, 0.0556, 0.7164], ["Ca", 0.5941, 0.4212, 0.8413], ["O", 0.5935, 0.2049, 0.8384], ["Al", 0.5186, 0.1663, 0.8063], ["Ca", 0.5709, 0.6999, 0.7339], ["O", 0.3485, 0.1738, 0.5829], ["Ca", 0.1506, 0.4412, 0.779], ["Ca", 0.6667, 0.6815, 0.6698], ["O", 0.5152, 0.5356, 0.581], ["O", 0.9941, 0.0092, 0.5822], ["Ca", 0.5868, 0.4793, 0.9302], ["O", 0.6245, 0.9133, 0.8941], ["O", 0.8677, 0.8957, 0.8737], ["O", 0.832, 0.6183, 0.6815], ["Al", 0.3795, 0.2638, 0.8957], ["Ca", 0.3546, 0.0301, 0.9362], ["O", 0.5659, 0.3194, 0.6951], ["O", 0.8279, 0.1519, 0.5805], ["O", 0.6728, 0.8493, 0.6975], ["O", 0.1707, 0.2047, 0.6363], ["O", 0.2271, 0.2879, 0.8903], ["O", 0.3433, 0.7678, 0.6465], ["O", 0.9964, 0.5062, 0.9694], ["Al", 0.7145, 0.0226, 0.7772], ["O", 0.9676, 0.8411, 0.6405], ["O", 0.1676, 0.8425, 0.5826], ["O", 0.4889, 0.1343, 0.7383], ["O", 0.4458, 0.9873, 0.6876], ["Ca", 0.9374, 0.3484, 0.9021], ["O", 0.9974, 0.0195, 0.9673], ["Al", 0.6856, 0.0154, 0.6014], ["Ca", 0.1087, 0.034, 0.6723], ["Ca", 0.196, 0.6427, 0.8365], ["Ca", 0.5749, 0.7017, 0.8721], ["O", 0.5314, 0.4235, 0.8848], ["O", 0.1587, 0.6508, 0.7902], ["Ca", 0.5014, 0.1404, 0.614], ["O", 0.5167, 0.436, 0.745], ["O", 0.1885, 0.8443, 0.8474], ["Ca", 0.1088, 0.9514, 0.8744], ["Ca", 0.1413, 0.6666, 0.9357], ["Ca", 0.7945, 0.459, 0.6044], ["O", 0.4817, 0.5191, 0.9667], ["O", 0.2319, 0.2402, 0.7685], ["O", 0.5273, 0.0013, 0.5826], ["O", 0.8306, 0.6526, 0.581], ["O", 0.9924, 0.4873, 0.5819], ["O", 0.6881, 0.8604, 0.9659], ["O", 0.1754, 0.8503, 0.9654], ["O", 0.0272, 0.83, 0.7986], ["O", 0.5687, 0.8601, 0.7643], ["O", 0.1771, 0.341, 0.5814], ["Al", 0.4098, 0.3788, 0.7753], ["O", 0.6761, 0.352, 0.9666], ["Al", 0.318, 0.5051, 0.9497], ["Ca", 0.7585, 0.3799, 0.6669], ["O", 0.007, 0.9701, 0.7124], ["Al", 0.5539, 0.1484, 0.7057], ["Al", 0.8418, 0.0202, 0.9537], ["O", 0.3472, 0.0165, 0.8016], ["Ca", 0.8248, 0.8188, 0.6057], ["O", 0.1964, 0.3459, 0.9695], ["Al", 0.0523, 0.7169, 0.7744], ["Ca", 0.1579, 0.6691, 0.6083], ["Ca", 0.2223, 0.0823, 0.7362], ["Al", 0.2557, 0.4674, 0.8971], ["O", 0.688, 0.8923, 0.6284], ["Ca", 0.5051, 0.8311, 0.9332], ["O", 0.8724, 0.1128, 0.7586], ["O", 0.6508, 0.6474, 0.8343], ["Ca", 0.7895, 0.1767, 0.8287], ["O", 0.4716, 0.5424, 0.6989], ["O", 0.4204, 0.5773, 0.9169], ["Ca", 0.4861, 0.7016, 0.6105], ["O", 0.3254, 0.6584, 0.9664], ["Ca", 0.6376, 0.9882, 0.6653], ["Ca", 0.1359, 0.199, 0.9343], ["Ca", 0.3223, 0.5746, 0.6708], ["Al", 0.8121, 0.0092, 0.8886], ["Ca", 0.0246, 0.1044, 0.7901], ["O", 0.5979, 0.3586, 0.6325], ["Ca", 0.1002, 0.2561, 0.8506], ["Ca", 0.531, 0.7308, 0.8079], ["O", 0.1177, 0.0557, 0.8329], ["O", 0.6689, 0.8555, 0.5797], ["Ca", 0.3627, 0.3665, 0.6068], ["O", 0.3771, 0.2614, 0.9317], ["O", 0.3229, 0.837, 0.9134], ["O", 0.1493, 0.4803, 0.8722], ["O", 0.8244, 0.6428, 0.9663], ["O", 0.1622, 0.8467, 0.7492], ["Al", 0.309, 0.8941, 0.6642], ["Ca", 0.0068, 0.2287, 0.6106], ["Al", 0.843, 0.4944, 0.9543], ["O", 0.8954, 0.5867, 0.7567], ["O", 0.7686, 0.9699, 0.8074], ["O", 0.3227, 0.6682, 0.5811], ["Al", 0.456, 0.3802, 0.712]]}, "structure_after_r2scan": {"lattice_angstrom": [[9.228, 5.328, 0.0], [-9.228, 5.328, 0.0], [0.0, 0.0, 49.978]], "sites_fractional": [["Si", 0.9995, 0.4951, 0.5491], ["Si", 0.1646, 0.8315, 0.5502], ["Si", 0.9976, 0.0002, 0.5496], ["Si", 0.1707, 0.3347, 0.5496], ["Si", 0.3292, 0.665, 0.5489], ["Si", 0.3329, 0.1634, 0.5504], ["Si", 0.5035, 0.5109, 0.5494], ["Si", 0.6654, 0.8362, 0.5471], ["Si", 0.4996, 0.9955, 0.5495], ["Si", 0.6653, 0.3324, 0.5403], ["Si", 0.8317, 0.6642, 0.5488], ["Si", 0.8361, 0.1654, 0.5482], ["C", 0.1628, 0.6651, 0.5362], ["C", 0.3344, 0.9989, 0.5372], ["C", 0.1679, 0.1655, 0.5369], ["C", 0.3339, 0.5009, 0.5358], ["C", 0.497, 0.8319, 0.5354], ["C", 0.4983, 0.3353, 0.537], ["C", 0.6692, 0.67, 0.5355], ["C", 0.8339, 0.0008, 0.5351], ["C", 0.6664, 0.1647, 0.536], ["C", 0.8338, 0.4986, 0.5353], ["C", 0.999, 0.833, 0.5368], ["C", 0.0016, 0.3314, 0.5361], ["Si", 0.1661, 0.6663, 0.4986], ["Si", 0.3327, 0.9988, 0.4989], ["Si", 0.1665, 0.1658, 0.4989], ["Si", 0.3334, 0.5005, 0.4984], ["Si", 0.4984, 0.8325, 0.4981], ["Si", 0.4985, 0.3337, 0.4977], ["Si", 0.6671, 0.6679, 0.4981], ["Si", 0.8344, 0.0002, 0.4979], ["Si", 0.6666, 0.1654, 0.4973], ["Si", 0.8344, 0.5006, 0.4972], ["Si", 0.9997, 0.8337, 0.4988], ["Si", 0.0012, 0.3329, 0.4984], ["C", 0.1667, 0.5, 0.4855], ["C", 0.3333, 0.8333, 0.4855], ["C", 0.1667, 1.0, 0.4855], ["C", 0.3333, 0.3333, 0.4855], ["C", 0.5, 0.6667, 0.4855], ["C", 0.5, 0.1667, 0.4855], ["C", 0.6667, 0.5, 0.4855], ["C", 0.8333, 0.8333, 0.4855], ["C", 0.6667, 1.0, 0.4855], ["C", 0.8333, 0.3333, 0.4855], ["C", 0.0, 0.6667, 0.4855], ["C", 0.0, 0.1667, 0.4855], ["Si", 0.1667, 0.5, 0.4476], ["Si", 0.3333, 0.8333, 0.4476], ["Si", 0.1667, 1.0, 0.4476], ["Si", 0.3333, 0.3333, 0.4476], ["Si", 0.5, 0.6667, 0.4476], ["Si", 0.5, 0.1667, 0.4476], ["Si", 0.6667, 0.5, 0.4476], ["Si", 0.8333, 0.8333, 0.4476], ["Si", 0.6667, 1.0, 0.4476], ["Si", 0.8333, 0.3333, 0.4476], ["Si", 0.0, 0.6667, 0.4476], ["Si", 0.0, 0.1667, 0.4476], ["C", 0.1667, 0.6667, 0.4349], ["C", 0.3333, 0.0, 0.4349], ["C", 0.1667, 0.1667, 0.4349], ["C", 0.3333, 0.5, 0.4349], ["C", 0.5, 0.8333, 0.4349], ["C", 0.5, 0.3333, 0.4349], ["C", 0.6667, 0.6667, 0.4349], ["C", 0.8333, 0.0, 0.4349], ["C", 0.6667, 0.1667, 0.4349], ["C", 0.8333, 0.5, 0.4349], ["C", 0.0, 0.8333, 0.4349], ["C", 0.0, 0.3333, 0.4349], ["Si", 0.1667, 0.6667, 0.3972], ["Si", 0.3333, 0.0, 0.3972], ["Si", 0.1667, 0.1667, 0.3972], ["Si", 0.3333, 0.5, 0.3972], ["Si", 0.5, 0.8333, 0.3972], ["Si", 0.5, 0.3333, 0.3972], ["Si", 0.6667, 0.6667, 0.3972], ["Si", 0.8333, 0.0, 0.3972], ["Si", 0.6667, 0.1667, 0.3972], ["Si", 0.8333, 0.5, 0.3972], ["Si", 0.0, 0.8333, 0.3972], ["Si", 0.0, 0.3333, 0.3972], ["C", 1.0, 0.5, 0.3847], ["C", 0.1667, 0.8333, 0.3847], ["C", 0.0, 0.0, 0.3847], ["C", 0.1667, 0.3333, 0.3847], ["C", 0.3333, 0.6667, 0.3847], ["C", 0.3333, 0.1667, 0.3847], ["C", 0.5, 0.5, 0.3847], ["C", 0.6667, 0.8333, 0.3847], ["C", 0.5, 1.0, 0.3847], ["C", 0.6667, 0.3333, 0.3847], ["C", 0.8333, 0.6667, 0.3847], ["C", 0.8333, 0.1667, 0.3847], ["Si", 1.0, 0.5, 0.3468], ["Si", 0.1667, 0.8333, 0.3468], ["Si", 0.0, 0.0, 0.3468], ["Si", 0.1667, 0.3333, 0.3468], ["Si", 0.3333, 0.6667, 0.3468], ["Si", 0.3333, 0.1667, 0.3468], ["Si", 0.5, 0.5, 0.3468], ["Si", 0.6667, 0.8333, 0.3468], ["Si", 0.5, 1.0, 0.3468], ["Si", 0.6667, 0.3333, 0.3468], ["Si", 0.8333, 0.6667, 0.3468], ["Si", 0.8333, 0.1667, 0.3468], ["C", 0.1667, 0.6667, 0.3342], ["C", 0.3333, 0.0, 0.3342], ["C", 0.1667, 0.1667, 0.3342], ["C", 0.3333, 0.5, 0.3342], ["C", 0.5, 0.8333, 0.3342], ["C", 0.5, 0.3333, 0.3342], ["C", 0.6667, 0.6667, 0.3342], ["C", 0.8333, 0.0, 0.3342], ["C", 0.6667, 0.1667, 0.3342], ["C", 0.8333, 0.5, 0.3342], ["C", 0.0, 0.8333, 0.3342], ["C", 0.0, 0.3333, 0.3342], ["H", 0.1667, 0.6667, 0.3128], ["H", 0.3333, 0.0, 0.3128], ["H", 0.1667, 0.1667, 0.3128], ["H", 0.3333, 0.5, 0.3128], ["H", 0.5, 0.8333, 0.3128], ["H", 0.5, 0.3333, 0.3128], ["H", 0.6667, 0.6667, 0.3128], ["H", 0.8333, 0.0, 0.3128], ["H", 0.6667, 0.1667, 0.3128], ["H", 0.8333, 0.5, 0.3128], ["H", 0.0, 0.8333, 0.3128], ["H", 0.0, 0.3333, 0.3128], ["Si", 0.0004, 0.4993, 0.0016], ["Si", 0.1639, 0.8321, 0.9976], ["Si", 0.998, 0.9978, 0.0002], ["Si", 0.1704, 0.3353, 0.0013], ["Si", 0.3309, 0.6653, 0.9994], ["Si", 0.3332, 0.1664, 0.0066], ["Si", 0.4962, 0.5042, 0.9988], ["Si", 0.6677, 0.8343, 0.9992], ["Si", 0.5027, 0.9995, 0.9972], ["Si", 0.667, 0.3326, 0.9993], ["Si", 0.8312, 0.6626, 0.9987], ["Si", 0.8349, 0.1682, 0.9998], ["C", 0.1674, 0.6688, 0.0122], ["C", 0.334, 0.9989, 0.0114], ["C", 0.1652, 0.1646, 0.0131], ["C", 0.3336, 0.5023, 0.0135], ["C", 0.4995, 0.8326, 0.0113], ["C", 0.5001, 0.3361, 0.0114], ["C", 0.6663, 0.6664, 0.0114], ["C", 0.833, 0.9999, 0.013], ["C", 0.666, 0.1664, 0.0116], ["C", 0.8316, 0.4983, 0.0132], ["C", 0.9983, 0.8314, 0.0115], ["C", 0.0019, 0.3328, 0.0129], ["Si", 0.1668, 0.6672, 0.05], ["Si", 0.3334, 0.999, 0.0504], ["Si", 0.1656, 0.1658, 0.0513], ["Si", 0.3337, 0.5015, 0.0506], ["Si", 0.5002, 0.8332, 0.0496], ["Si", 0.5008, 0.3346, 0.0507], ["Si", 0.6666, 0.667, 0.0497], ["Si", 0.8326, 0.9993, 0.0503], ["Si", 0.6668, 0.1664, 0.0497], ["Si", 0.833, 0.4996, 0.0504], ["Si", 0.999, 0.832, 0.0497], ["Si", 0.0002, 0.3333, 0.0505], ["C", 0.1667, 0.5, 0.0629], ["C", 0.3333, 0.8333, 0.0629], ["C", 0.1667, 1.0, 0.0629], ["C", 0.3333, 0.3333, 0.0629], ["C", 0.5, 0.6667, 0.0629], ["C", 0.5, 0.1667, 0.0629], ["C", 0.6667, 0.5, 0.0629], ["C", 0.8333, 0.8333, 0.0629], ["C", 0.6667, 1.0, 0.0629], ["C", 0.8333, 0.3333, 0.0629], ["C", 0.0, 0.6667, 0.0629], ["C", 0.0, 0.1667, 0.0629], ["Si", 0.1667, 0.5, 0.1008], ["Si", 0.3333, 0.8333, 0.1008], ["Si", 0.1667, 1.0, 0.1008], ["Si", 0.3333, 0.3333, 0.1008], ["Si", 0.5, 0.6667, 0.1008], ["Si", 0.5, 0.1667, 0.1008], ["Si", 0.6667, 0.5, 0.1008], ["Si", 0.8333, 0.8333, 0.1008], ["Si", 0.6667, 1.0, 0.1008], ["Si", 0.8333, 0.3333, 0.1008], ["Si", 0.0, 0.6667, 0.1008], ["Si", 0.0, 0.1667, 0.1008], ["C", 0.1667, 0.6667, 0.1134], ["C", 0.3333, 0.0, 0.1134], ["C", 0.1667, 0.1667, 0.1134], ["C", 0.3333, 0.5, 0.1134], ["C", 0.5, 0.8333, 0.1134], ["C", 0.5, 0.3333, 0.1134], ["C", 0.6667, 0.6667, 0.1134], ["C", 0.8333, 0.0, 0.1134], ["C", 0.6667, 0.1667, 0.1134], ["C", 0.8333, 0.5, 0.1134], ["C", 0.0, 0.8333, 0.1134], ["C", 0.0, 0.3333, 0.1134], ["Si", 0.1667, 0.6667, 0.1511], ["Si", 0.3333, 0.0, 0.1511], ["Si", 0.1667, 0.1667, 0.1511], ["Si", 0.3333, 0.5, 0.1511], ["Si", 0.5, 0.8333, 0.1511], ["Si", 0.5, 0.3333, 0.1511], ["Si", 0.6667, 0.6667, 0.1511], ["Si", 0.8333, 0.0, 0.1511], ["Si", 0.6667, 0.1667, 0.1511], ["Si", 0.8333, 0.5, 0.1511], ["Si", 0.0, 0.8333, 0.1511], ["Si", 0.0, 0.3333, 0.1511], ["C", 1.0, 0.5, 0.1636], ["C", 0.1667, 0.8333, 0.1636], ["C", 0.0, 0.0, 0.1636], ["C", 0.1667, 0.3333, 0.1636], ["C", 0.3333, 0.6667, 0.1636], ["C", 0.3333, 0.1667, 0.1636], ["C", 0.5, 0.5, 0.1636], ["C", 0.6667, 0.8333, 0.1636], ["C", 0.5, 1.0, 0.1636], ["C", 0.6667, 0.3333, 0.1636], ["C", 0.8333, 0.6667, 0.1636], ["C", 0.8333, 0.1667, 0.1636], ["Si", 1.0, 0.5, 0.2015], ["Si", 0.1667, 0.8333, 0.2015], ["Si", 0.0, 0.0, 0.2015], ["Si", 0.1667, 0.3333, 0.2015], ["Si", 0.3333, 0.6667, 0.2015], ["Si", 0.3333, 0.1667, 0.2015], ["Si", 0.5, 0.5, 0.2015], ["Si", 0.6667, 0.8333, 0.2015], ["Si", 0.5, 1.0, 0.2015], ["Si", 0.6667, 0.3333, 0.2015], ["Si", 0.8333, 0.6667, 0.2015], ["Si", 0.8333, 0.1667, 0.2015], ["C", 0.1667, 0.6667, 0.2141], ["C", 0.3333, 0.0, 0.2141], ["C", 0.1667, 0.1667, 0.2141], ["C", 0.3333, 0.5, 0.2141], ["C", 0.5, 0.8333, 0.2141], ["C", 0.5, 0.3333, 0.2141], ["C", 0.6667, 0.6667, 0.2141], ["C", 0.8333, 0.0, 0.2141], ["C", 0.6667, 0.1667, 0.2141], ["C", 0.8333, 0.5, 0.2141], ["C", 0.0, 0.8333, 0.2141], ["C", 0.0, 0.3333, 0.2141], ["H", 0.1667, 0.6667, 0.2355], ["H", 0.3333, 0.0, 0.2355], ["H", 0.1667, 0.1667, 0.2355], ["H", 0.3333, 0.5, 0.2355], ["H", 0.5, 0.8333, 0.2355], ["H", 0.5, 0.3333, 0.2355], ["H", 0.6667, 0.6667, 0.2355], ["H", 0.8333, 0.0, 0.2355], ["H", 0.6667, 0.1667, 0.2355], ["H", 0.8333, 0.5, 0.2355], ["H", 0.0, 0.8333, 0.2355], ["H", 0.0, 0.3333, 0.2355], ["Ca", 0.3751, 0.2763, 0.6611], ["O", 0.2946, 0.0136, 0.6459], ["Ca", 0.6678, 0.3153, 0.7591], ["O", 0.886, 0.0488, 0.9209], ["O", 0.4405, 0.5315, 0.6433], ["O", 0.6913, 0.1424, 0.6276], ["Ca", 0.3715, 0.8912, 0.7623], ["Ca", 0.4096, 0.9135, 0.8718], ["O", 0.2639, 0.1705, 0.7027], ["O", 0.4976, 0.9933, 0.9651], ["O", 0.8407, 0.1604, 0.9675], ["O", 0.7115, 0.1331, 0.6957], ["O", 0.6241, 0.0989, 0.7893], ["O", 0.3815, 0.4938, 0.7805], ["O", 0.4132, 0.7223, 0.8463], ["Al", 0.1571, 0.9038, 0.8196], ["O", 0.8704, 0.4905, 0.9208], ["O", 0.4973, 0.287, 0.7974], ["Ca", 0.1488, 0.9929, 0.6105], ["O", 0.1483, 0.4267, 0.927], ["O", 0.3083, 0.0586, 0.8902], ["Ca", 0.9574, 0.6924, 0.7183], ["O", 0.1163, 0.7661, 0.6781], ["O", 0.8667, 0.15, 0.8711], ["O", 0.0054, 0.2613, 0.8132], ["Ca", 0.8377, 0.8004, 0.8295], ["O", 0.948, 0.5275, 0.6374], ["Al", 0.9581, 0.6654, 0.658], ["Ca", 0.7871, 0.9776, 0.7177], ["Ca", 0.5756, 0.3846, 0.8426], ["O", 0.5673, 0.1597, 0.8403], ["Al", 0.4934, 0.1235, 0.808], ["Ca", 0.515, 0.6164, 0.7388], ["O", 0.3442, 0.1667, 0.5831], ["Ca", 0.1324, 0.4049, 0.7798], ["Ca", 0.6438, 0.618, 0.6719], ["O", 0.5127, 0.5304, 0.5814], ["O", 0.9882, 0.0019, 0.5825], ["Ca", 0.5774, 0.4554, 0.9305], ["O", 0.6108, 0.8976, 0.8938], ["O", 0.8401, 0.8609, 0.8742], ["O", 0.8192, 0.5705, 0.6816], ["Al", 0.3643, 0.2381, 0.8966], ["Ca", 0.3411, 0.01, 0.9369], ["O", 0.5478, 0.2722, 0.6942], ["O", 0.825, 0.1533, 0.5808], ["O", 0.5971, 0.7749, 0.6948], ["O", 0.16, 0.1827, 0.6368], ["O", 0.2197, 0.273, 0.8903], ["O", 0.3432, 0.7638, 0.6443], ["O", 0.9913, 0.4969, 0.9693], ["Al", 0.6895, 0.9794, 0.7781], ["O", 0.9474, 0.8054, 0.6408], ["O", 0.1643, 0.8347, 0.5826], ["O", 0.4889, 0.0999, 0.7393], ["O", 0.4234, 0.946, 0.6887], ["Ca", 0.9281, 0.3316, 0.9023], ["O", 0.9951, 0.011, 0.9676], ["Al", 0.6812, 0.0154, 0.601], ["Ca", 0.0853, 0.9933, 0.673], ["Ca", 0.179, 0.6162, 0.8377], ["Ca", 0.5648, 0.6834, 0.8727], ["O", 0.5231, 0.3896, 0.8858], ["O", 0.1423, 0.6125, 0.7912], ["Ca", 0.4786, 0.119, 0.6155], ["O", 0.4969, 0.3795, 0.7462], ["O", 0.1644, 0.8114, 0.8487], ["Ca", 0.0842, 0.918, 0.8757], ["Ca", 0.1367, 0.6508, 0.936], ["Ca", 0.7846, 0.4448, 0.6045], ["O", 0.4801, 0.5104, 0.9664], ["O", 0.2066, 0.1996, 0.7703], ["O", 0.5252, 0.0033, 0.5822], ["O", 0.8232, 0.6417, 0.5808], ["O", 0.9827, 0.4817, 0.5811], ["O", 0.6834, 0.8511, 0.9661], ["O", 0.1702, 0.8379, 0.9655], ["O", 0.0042, 0.787, 0.7994], ["O", 0.5472, 0.8177, 0.7642], ["O", 0.1777, 0.3367, 0.5819], ["Al", 0.3882, 0.3319, 0.7759], ["O", 0.6724, 0.3474, 0.9665], ["Al", 0.3159, 0.4948, 0.9497], ["Ca", 0.7355, 0.3309, 0.6643], ["O", 0.9573, 0.9081, 0.7121], ["Al", 0.5385, 0.1067, 0.706], ["Al", 0.8379, 0.0077, 0.9542], ["O", 0.3218, 0.9762, 0.8022], ["Ca", 0.8139, 0.8065, 0.6057], ["O", 0.196, 0.3376, 0.9695], ["Al", 0.0334, 0.6757, 0.7753], ["Ca", 0.1495, 0.6548, 0.6079], ["Ca", 0.1643, 0.0273, 0.7376], ["Al", 0.2457, 0.4506, 0.8971], ["O", 0.6898, 0.8971, 0.6269], ["Ca", 0.5011, 0.8203, 0.9337], ["O", 0.846, 0.065, 0.759], ["O", 0.6249, 0.6081, 0.8347], ["Ca", 0.7664, 0.1361, 0.83], ["O", 0.4412, 0.4721, 0.7], ["O", 0.4132, 0.5601, 0.9162], ["Ca", 0.4804, 0.697, 0.6108], ["O", 0.3225, 0.6485, 0.9662], ["Ca", 0.613, 0.9553, 0.6635], ["Ca", 0.1274, 0.1872, 0.935], ["Ca", 0.3656, 0.6132, 0.6758], ["Al", 0.7983, 0.9858, 0.8891], ["Ca", 0.9978, 0.0679, 0.7918], ["O", 0.5718, 0.342, 0.6321], ["Ca", 0.0862, 0.229, 0.8514], ["Ca", 0.5076, 0.691, 0.8081], ["O", 0.0901, 0.0169, 0.8333], ["O", 0.664, 0.8522, 0.5794], ["Ca", 0.3677, 0.362, 0.6079], ["O", 0.3645, 0.2405, 0.9325], ["O", 0.3162, 0.8191, 0.9138], ["O", 0.1336, 0.4566, 0.8725], ["O", 0.8251, 0.639, 0.9662], ["O", 0.1392, 0.8043, 0.7496], ["Al", 0.2919, 0.8706, 0.6641], ["Ca", 0.0074, 0.2154, 0.6104], ["Al", 0.8397, 0.4888, 0.9544], ["O", 0.8792, 0.54, 0.7579], ["O", 0.7443, 0.9285, 0.8085], ["O", 0.3201, 0.665, 0.5809], ["Al", 0.4327, 0.3143, 0.7137]]}, "definitions": "The barrier for holes is the channel's valence edge less the insulator's, and that for electrons is the insulator's conduction edge less the channel's. By our own rule, the glass's valence edge passes over one filled level for every 20 anions, which in oxides usually puts it 0.2 to 0.7 eV under the highest, and with nitrogen can put it further. Its conduction edge passes over up to as many empty levels that are spread over fewer than ten atoms.", "run_times": ["r²SCAN and HSE06 on the channel's crystal (8 atoms): 8 s on 16 vCPUs (Intel Xeon).", "melt, quench and vibrations of the glass with PET-MAD, 6 runs (116 atoms): 1,738 to 2,181 s each on 4 vCPUs (AMD EPYC, Intel Xeon).", "r²SCAN relaxation of the glass in the DFT code, 6 runs (116 atoms): 203 to 557 s each on 16 vCPUs (Intel Xeon).", "levels of the glass in the DFT code, once with HSE06 and twice with dielectric-dependent PBE0, 6 runs (116 atoms): 279 to 440 s each on 16 vCPUs (AMD EPYC, Intel Xeon).", "melt and quench of the insulator on the channel with PET-MAD, 10 runs (294 atoms): 1,070 to 1,887 s each on 16 vCPUs (AMD EPYC, Intel Xeon).", "r²SCAN relaxation of the stack in the DFT code, 10 runs (390 atoms): 226 to 689 s each on 16 vCPUs (AMD EPYC, Intel Xeon)."]}